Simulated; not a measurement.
{"formula": "CsP7", "space_group": "Pbcm", "property": "band gap under pressure", "method": {"name": "r²SCAN+rVV10, from cells of slightly less and more volume with the shape and atoms relaxed, at 0 K", "program": "dft", "known_error": "In our tests of r²SCAN on nine mostly stiff crystals without moments, the gap's dE/d ln V was on average 1.0 eV from the measured one and its dE/dP 7 meV per GPa, though a soft crystal's error per GPa can be many times that."}, "notes": ["The remaining notes are on the crystal's structure and ground state.", "The gap in r²SCAN+rVV10 is typically 20 to 30% too narrow, by our tests."], "values": {"gap_slope_with_pressure_meV_per_GPa": -110, "gap_slope_with_log_volume_eV": 1.88, "least_direct_gap_slope_with_log_volume_eV": 1.78, "hydrostatic_bulk_modulus_GPa": 17.1}, "structure": {"cell": {"a": 9.086, "b": 9.469, "c": 9.708}, "sites": [["Cs", "4c", 0.2132, 0.25, 0], ["P", "4d", 0.0836, 0.686, 0.25], ["P", "4d", 0.2516, 0.5283, 0.25], ["P", "4d", 0.4419, 0.6624, 0.25], ["P", "8e", 0.1646, 0.6242, 0.6348], ["P", "8e", 0.3964, 0.6772, 0.5898]], "relaxed_in": "r²SCAN+rVV10", "starting_structure": "a calculated one from the Materials Project"}, "ground_state": {"method": "r²SCAN+rVV10", "program": "dft", "energy_above_hull_meV_per_atom": 0, "band_gap_eV": 1.4, "magnetic_order": "none"}, "notes_on_the_results": {"notes": ["With 2% less and more volume (steps of 0.02 in ln V), and the shape and atoms relaxed, the pressure changes by +0.36 and −0.32 GPa, which is a bulk modulus of 17.1 GPa. Each 1% of volume changes a by 0.43%, b by 0.43% and c by 0.14%.", "The r²SCAN+rVV10 gap changes by −38 meV when squeezed and by +37 meV when stretched, so dE/d ln V is 1.88 eV and dE/dP is −110.4 meV per GPa.", "The least direct gap changes by −36 meV when squeezed and by +36 meV when stretched, so its dE/d ln V is 1.78 eV and its dE/dP is −104.3 meV per GPa."]}, "run_times": {"this_property": ["r²SCAN+rVV10 relaxation in a fixed cell, 6 runs (32 atoms, 54 k-points): from 16 s (1 step) to 51 s (7 steps) on 16 vCPUs (AMD EPYC), summing to 3.8 min.", "r²SCAN+rVV10 single point with band energies, 3 runs (32 atoms, 3×3×3 k-mesh, bands at 49 k-points): 30 to 34 s each on 16 vCPUs (AMD EPYC), summing to 95 s.", "Together these used 86 vCPU-minutes."]}}